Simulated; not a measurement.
{"formula": "BaO", "space_group": "Fm-3m", "property": "relaxed structure and ground state", "method": {"name": "optB88-vdW", "program": "VASP 6.6.1", "in_general": "The crystal is relaxed with density functional theory in VASP, a plane-wave PAW code, using optB88-vdW, a nonlocal van der Waals functional, with spin. DFT starts from a learned potential's guess (PET-MAD or PET-OMat) where that lies near the starting structure, and from the starting structure too where the guess goes far. A few collinear magnetic orders are tried wherever a moment survives, and the relaxation keeps the starting symmetry unless such an order lowers it. All this is at 0 K, for perfectly ordered crystals, without zero-point energy, spin–orbit coupling or a Hubbard U. VASP gives the energies, forces and stresses, and our own optimiser moves the atoms and the cell, with the stress corrected for the finite cutoff."}, "structure": {"cell": {"a": 5.541}, "sites": [["Ba", "4a", 0, 0, 0], ["O", "4b", 0.5, 0.5, 0.5]], "relaxed_in": "optB88-vdW", "starting_structure": "a measured one from the Crystallography Open Database", "before_relaxation": {"space_group": "Fm-3m", "cell": {"a": 5.523}, "sites": [["Ba", "4a", 0, 0, 0], ["O", "4b", 0.5, 0.5, 0.5]]}}, "values": {"volume_Å3_per_atom": 21.27, "density_g_per_cm3": 5.99, "formation_energy_eV_per_atom": -2.84, "band_gap_eV": 2.07, "least_direct_gap_eV": 2.07, "magnetic_order": "none"}, "measured": ["Measured at an unlisted temperature: a = 5.523 Å (Wyckoff, Crystal Structures, volume 1, 1963; COD 9008599). That cell is probably in the old kX units, and so may be 0.2% too short. The relaxed volume is 1.0% larger."], "notes_on_the_results": {"notes": ["Relaxed BaO: space group Fm-3m, 2 atoms in the primitive cell, 21.27 Å³ per atom, 5.99 g/cm³", "Neighbours: Ba has 6 O at 2.77 Å [BaO₆ octahedron]. O has 6 Ba at 2.77 Å. The shortest Ba–Ba distance is 3.92 Å.", "Formation energy: −2.840 eV per atom, from bcc Ba (space group Im-3m) and O₂ molecules.", "Magnetism: no moments survive from a start with parallel spins.", "Band gap (optB88-vdW): 2.07 eV, direct, at X."]}, "run_times": {"this_calculation": ["The learned potential PET-MAD, first guess at the structure, which DFT may not use (2 atoms): 9 s on 4 vCPUs (AMD EPYC).", "VASP, optB88-vdW single point, 2 runs (2 atoms): 15 s (8×8×8 k-mesh) and 45 s (5×5×5 k-mesh, spin-polarised, light settings) on 16 vCPUs (AMD EPYC).", "The learned potential PET-OMat, finite-difference Hessian to precondition DFT's relaxation (2 atoms): 9 s on 4 vCPUs (AMD EPYC).", "VASP, optB88-vdW relaxation (2 atoms, 5×5×5 k-mesh, 3 steps): 23 s on 16 vCPUs (AMD EPYC).", "VASP, optB88-vdW single point with band energies (2 atoms, 6×6×6 k-mesh, bands at 91 k-points): 25 s on 16 vCPUs (AMD EPYC).", "Together these used 30 vCPU-minutes."]}}